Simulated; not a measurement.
{"material": "amorphous SiO₂/largely crystalline HfO₂ with an oxide layer of 75% Eu and 25% Ga", "family": "dipole layers between amorphous silica and largely crystalline hafnia", "design": {"dopant": "Ga", "codopant": "Eu", "share": 75}, "added_cations_1e14_per_cm2": {"Eu": 5.44, "Ga": 1.81}, "method": "Learned potentials made this structure. NEP89 quenched the two films, and PET-MAD relaxed them, and then, with every mass set to 25 u, melted the middle of the stack at 5000 K, held it at 3200 K for 4.5 ps, cooled it to 1400 K in 9 ps and then to 100 K, and relaxed it. r²SCAN in VASP at 420 eV (PAW, Γ point, dipole correction) then relaxed it for up to 12 steps, towards 0.12 eV/Å. Atoms tagged 0 stayed where the potentials put them, and those tagged 2 moved as one body. A threshold shift is the vacuum step of a blank, which is the same stack with a layer of HfO₂, less this stack's. The learned potential is poor for open 4f shells, so it melted Y in place of Eu, and only the DFT relaxation tells the two apart. There Eu is trivalent, with its 4f electrons held in the core, so their levels are left out of the gap. Our DFT code has no PAW file of Eu, Gd or Yb with 4f in the core, so VASP calculated these cells. The undoped ones are our DFT code's.", "check_against_measurements": "This method missed its check: for six elements, differences between mean shifts were 0.32 V off, where 0.25 was allowed and predicting no change gives 0.44. That supports a large change's direction, and not its size. The other quantities are unchecked. No measured shift was compared for Eu. No measured shift was compared for Ga.", "limits": "There is no silicon channel, gate metal or fixed charge, and the layer was put at the interface by hand. The potentials have no explicit long-range electrostatics. PET-MAD's energies favour large dipoles more than r²SCAN's do, so it probably exaggerates differences between layers. The slab's free faces can set its gap. The melt's height is fixed by an assumed volume for each oxide, which the added thickness mostly repeats.", "note": "This is one small glass. Its step scatters from glass to glass by 0.6 to 1.2 V, depending on the layer, so only the mean of many is a prediction. A state's shares are of its weight inside VASP's PAW spheres, and another division would give other shares.", "zero_of_the_shifts": "The blank only adds HfO₂ to HfO₂, which should shift nothing, yet its vacuum step lies 0.26 ± 0.05 V from that of the stack with no layer, for an unknown cause. So the zero of these shifts is unsure by about that much, and those from the blank were mostly more negative than the measured ones.", "threshold_shift_of_all_cells_V": {"mean": -0.338, "standard_error": 0.074, "cells": 128, "mean_from_the_stack_with_no_layer": -0.073}, "r2SCAN": {"vacuum_step_hafnia_less_silica_eV": -1.086, "slab_gap_eV": 4.208, "highest_filled_state_shares": {"O": 0.87, "Si": 0.0, "Hf": 0.02, "Ga": 0.02, "Eu": 0.1}, "lowest_empty_state_shares": {"O": 0.14, "Si": 0.0, "Hf": 0.85, "Ga": 0.0, "Eu": 0.01}, "threshold_shift_V": -0.407, "largest_force_left_eV_per_angstrom": 0.143, "dopants": {"Eu": {"effective_coordination_number": 5.28, "oxygen_bond_angstrom": 2.305, "share_of_its_oxygens_on_Si": 0.44, "share_of_its_oxygens_on_Hf": 0.67}, "Ga": {"effective_coordination_number": 3.89, "oxygen_bond_angstrom": 1.855, "share_of_its_oxygens_on_Si": 0.62, "share_of_its_oxygens_on_Hf": 0.12}}, "Si_O_Si_bridges": 40, "oxygens_on_one_Si": 16, "O_O_bonds": 0}, "HSE06_on_that_structure": {"slab_gap_eV": 5.305}, "structure_from_the_learned_potentials": {"cell_angstrom": [10.5, 10.5, 29.0], "elements": "O Si Si O O Si Si O O Si O O Si O O O O O Si O O O O O O O O O Si O O Si O O O Si Si O O O Si O O O Si O O Si O O Si Si Si O Si O O O O Si O O Si Si Si O Si Si O O O O Hf Hf O Hf Hf O O O Hf Hf O O O O O O O O O O Hf O O O Hf Hf Hf O O O O O O Hf O Hf O O O O O O O O O Hf Hf Hf O O O Hf O O O Hf O O Hf Hf Hf O O Hf O O Hf O O Hf O Hf Ga O Eu O O O O Eu O O Eu O O O Eu O Ga O Eu Eu", "tags": "10001011111010010011000010101010111011110000100001011100011010100010011012111211221212221212222112122111222112121122222121111112121121222211112211111111111111111111", "positions_angstrom": [[10.186, 0.012, 9.905], [2.773, 7.508, 5.958], [5.548, 6.995, 6.762], [3.584, 1.217, 7.703], [2.925, 3.389, 12.361], [3.217, 6.475, 8.469], [0.076, 5.074, 10.413], [8.015, 1.516, 18.259], [3.672, 10.195, 10.092], [6.372, 6.533, 15.589], [8.397, 2.55, 8.948], [2.497, 7.604, 7.558], [0.778, 2.261, 15.906], [8.548, 8.969, 5.8], [0.393, 4.509, 6.537], [1.942, 8.693, 11.625], [6.854, 7.806, 7.274], [10.115, 5.268, 8.9], [3.765, 1.132, 9.319], [7.793, 7.285, 15.513], [9.142, 8.653, 8.371], [6.147, 5.694, 6.001], [2.276, 0.732, 5.571], [8.913, 0.657, 7.338], [1.324, 4.095, 10.476], [10.33, 0.14, 5.193], [8.674, 9.895, 12.079], [8.212, 4.478, 7.244], [8.829, 0.272, 10.792], [4.796, 1.503, 5.421], [9.272, 4.277, 11.095], [2.027, 4.667, 6.491], [2.878, 6.736, 10.03], [8.713, 1.884, 11.386], [5.185, 1.904, 9.618], [0.05, 9.358, 8.791], [5.42, 3.51, 9.447], [6.577, 4.94, 16.002], [5.968, 1.423, 16.41], [2.276, 2.18, 16.515], [6.69, 4.342, 6.701], [7.545, 0.778, 5.077], [4.416, 7.71, 5.806], [2.776, 3.269, 6.081], [5.062, 0.788, 15.206], [5.593, 3.934, 7.844], [2.401, 5.958, 5.523], [9.656, 5.201, 7.352], [9.346, 6.672, 6.742], [10.376, 3.643, 15.891], [8.824, 0.057, 5.806], [2.779, 3.458, 10.773], [1.569, 7.498, 10.644], [0.854, 8.164, 9.404], [1.202, 10.078, 5.898], [2.55, 5.073, 7.979], [4.798, 6.534, 8.123], [0.478, 6.418, 11.193], [4.099, 4.203, 10.098], [6.364, 1.635, 5.834], [6.746, 3.812, 10.4], [6.475, 1.238, 7.416], [8.234, 3.155, 10.434], [3.366, 1.736, 6.188], [7.773, 1.135, 8.4], [0.888, 9.844, 7.489], [3.215, 9.732, 11.632], [8.456, 7.984, 7.066], [6.737, 3.186, 5.589], [3.855, 10.306, 15.655], [7.598, 0.206, 9.7], [1.851, 8.677, 5.305], [4.709, 3.507, 19.768], [4.616, 2.155, 23.497], [9.705, 2.099, 19.98], [7.976, 3.106, 19.79], [1.222, 8.585, 19.806], [2.865, 1.006, 23.921], [8.188, 6.868, 18.17], [8.417, 4.372, 18.153], [2.863, 10.072, 22.394], [6.368, 10.071, 22.392], [4.32, 8.864, 12.409], [4.616, 3.408, 21.915], [5.961, 10.262, 14.324], [6.368, 8.698, 23.862], [9.866, 8.697, 23.873], [8.127, 8.66, 21.91], [5.517, 6.987, 14.322], [2.864, 6.259, 23.922], [6.504, 9.831, 20.114], [4.616, 0.683, 22.106], [9.863, 4.817, 22.398], [8.115, 5.936, 22.102], [6.367, 1.006, 23.92], [2.92, 7.56, 19.137], [8.097, 8.359, 19.691], [4.615, 7.405, 23.494], [9.233, 8.12, 16.53], [1.108, 8.659, 21.91], [8.118, 3.41, 21.913], [9.863, 9.801, 20.269], [5.494, 6.98, 16.93], [4.353, 2.135, 14.557], [1.115, 0.686, 22.105], [2.862, 4.819, 22.4], [4.614, 5.933, 22.107], [1.034, 3.245, 19.828], [6.432, 4.693, 20.235], [6.367, 3.447, 23.868], [2.872, 9.832, 20.286], [8.118, 0.686, 22.102], [10.128, 7.302, 19.712], [6.189, 7.298, 19.607], [1.115, 3.408, 21.918], [2.862, 8.698, 23.862], [6.366, 6.258, 23.921], [8.118, 2.153, 23.496], [6.366, 4.82, 22.397], [6.456, 5.579, 18.264], [4.617, 8.658, 21.91], [4.403, 4.995, 18.251], [2.857, 4.119, 20.332], [6.033, 0.938, 18.571], [2.624, 4.922, 15.881], [0.91, 9.504, 18.072], [9.824, 4.579, 20.311], [8.117, 7.405, 23.493], [8.575, 9.409, 18.027], [9.861, 3.445, 23.872], [9.941, 0.586, 18.596], [4.368, 8.605, 14.354], [1.112, 7.406, 23.495], [4.153, 1.973, 18.515], [9.862, 6.254, 23.923], [9.866, 10.067, 22.396], [9.866, 1.002, 23.923], [1.113, 5.934, 22.107], [4.632, 8.603, 19.783], [9.474, 9.446, 15.207], [4.738, 9.854, 18.243], [9.957, 5.653, 18.548], [2.866, 3.448, 23.873], [1.115, 2.152, 23.5], [0.846, 5.27, 15.437], [6.224, 3.369, 18.081], [7.888, 2.968, 16.425], [1.059, 4.531, 18.326], [2.806, 0.467, 12.551], [10.268, 1.262, 16.665], [2.938, 7.804, 15.35], [3.17, 6.647, 17.101], [8.345, 2.224, 14.403], [1.33, 1.477, 18.972], [2.745, 0.324, 17.753], [2.624, 2.034, 10.014], [6.238, 2.032, 20.243], [0.118, 5.226, 13.807], [4.115, 3.448, 16.557], [1.069, 2.057, 14.259], [2.811, 1.982, 13.481], [0.146, 6.573, 16.697], [9.918, 3.347, 13.365], [8.164, 0.041, 14.022]]}, "structure_after_r2SCAN": {"cell_angstrom": [10.5, 10.5, 29.0], "elements": "O Si Si O O Si Si O O Si O O Si O O O O O Si O O O O O O O O O Si O O Si O O O Si Si O O O Si O O O Si O O Si O O Si Si Si O Si O O O O Si O O Si Si Si O Si Si O O O O Hf Hf O Hf Hf O O O Hf Hf O O O O O O O O O O Hf O O O Hf Hf Hf O O O O O O Hf O Hf O O O O O O O O O Hf Hf Hf O O O Hf O O O Hf O O Hf Hf Hf O O Hf O O Hf O O Hf O Hf Ga O Eu O O O O Eu O O Eu O O O Eu O Ga O Eu Eu", "tags": "10001011111010010011000010101010111011110000100001011100011010100010011012111211221212221212222112122111222112121122222121111112121121222211112211111111111111111111", "positions_angstrom": [[10.203, 0.069, 9.838], [2.773, 7.508, 5.958], [5.548, 6.995, 6.762], [3.584, 1.217, 7.703], [2.859, 3.253, 12.392], [3.217, 6.475, 8.469], [0.073, 5.079, 10.413], [8.469, 1.389, 18.311], [3.765, 10.134, 10.058], [6.932, 6.549, 15.636], [8.366, 2.558, 8.949], [2.497, 7.604, 7.558], [1.207, 2.16, 15.965], [8.548, 8.969, 5.8], [0.393, 4.509, 6.537], [2.114, 8.639, 11.672], [6.854, 7.806, 7.274], [10.115, 5.268, 8.9], [3.787, 1.092, 9.316], [8.291, 7.426, 15.614], [9.142, 8.653, 8.371], [6.147, 5.694, 6.001], [2.276, 0.732, 5.571], [8.913, 0.657, 7.338], [1.3, 4.058, 10.574], [10.33, 0.14, 5.193], [8.871, 9.837, 12.024], [8.212, 4.478, 7.244], [8.865, 0.279, 10.77], [4.796, 1.503, 5.421], [9.278, 4.284, 11.082], [2.027, 4.667, 6.491], [2.881, 6.714, 10.026], [8.742, 1.869, 11.355], [5.191, 1.892, 9.621], [0.05, 9.358, 8.791], [5.42, 3.5, 9.454], [7.242, 4.964, 16.037], [6.395, 1.306, 16.38], [2.715, 2.036, 16.546], [6.69, 4.342, 6.701], [7.545, 0.778, 5.077], [4.416, 7.71, 5.806], [2.776, 3.269, 6.081], [5.514, 0.663, 15.155], [5.593, 3.934, 7.844], [2.401, 5.958, 5.523], [9.656, 5.201, 7.352], [9.346, 6.672, 6.742], [10.851, 3.567, 15.965], [8.824, 0.057, 5.806], [2.772, 3.396, 10.795], [1.607, 7.5, 10.68], [0.882, 8.223, 9.474], [1.202, 10.078, 5.898], [2.55, 5.073, 7.979], [4.798, 6.534, 8.123], [0.49, 6.425, 11.19], [4.083, 4.157, 10.129], [6.364, 1.635, 5.834], [6.738, 3.803, 10.413], [6.475, 1.238, 7.416], [8.234, 3.156, 10.451], [3.366, 1.736, 6.188], [7.773, 1.135, 8.4], [0.888, 9.844, 7.489], [3.436, 9.62, 11.624], [8.456, 7.984, 7.066], [6.737, 3.186, 5.589], [4.305, 10.18, 15.594], [7.61, 0.196, 9.701], [1.851, 8.677, 5.305], [5.205, 3.398, 19.79], [5.116, 2.019, 23.519], [10.184, 1.993, 20.015], [8.454, 2.982, 19.832], [1.703, 8.473, 19.846], [3.365, 0.87, 23.943], [8.696, 6.743, 18.242], [8.912, 4.249, 18.233], [3.363, 9.936, 22.415], [6.868, 9.935, 22.414], [4.57, 8.728, 12.344], [5.115, 3.272, 21.937], [6.414, 10.14, 14.274], [6.868, 8.562, 23.884], [10.366, 8.561, 23.895], [8.626, 8.524, 21.932], [6.086, 6.962, 14.334], [3.363, 6.123, 23.944], [6.98, 9.711, 20.165], [5.116, 0.547, 22.128], [10.363, 4.681, 22.42], [8.615, 5.8, 22.124], [6.866, 0.87, 23.942], [3.401, 7.48, 19.176], [8.567, 8.238, 19.727], [5.115, 7.269, 23.516], [9.838, 8.083, 16.625], [1.607, 8.523, 21.932], [8.618, 3.274, 21.935], [10.364, 9.69, 20.31], [5.991, 6.883, 16.964], [4.788, 2.006, 14.487], [1.614, 0.55, 22.126], [3.362, 4.683, 22.422], [5.114, 5.797, 22.129], [1.524, 3.121, 19.862], [6.935, 4.566, 20.252], [6.867, 3.311, 23.89], [3.365, 9.712, 20.313], [8.618, 0.55, 22.124], [10.64, 7.184, 19.747], [6.667, 7.191, 19.621], [1.614, 3.272, 21.94], [3.361, 8.562, 23.884], [6.865, 6.122, 23.942], [8.618, 2.017, 23.517], [6.865, 4.684, 22.419], [6.965, 5.468, 18.273], [5.116, 8.522, 21.932], [4.908, 4.887, 18.29], [3.352, 3.976, 20.357], [6.506, 0.832, 18.586], [3.07, 4.776, 15.868], [1.319, 9.351, 18.088], [10.342, 4.464, 20.35], [8.617, 7.269, 23.515], [9.053, 9.308, 18.091], [10.361, 3.309, 23.893], [10.398, 0.483, 18.662], [4.83, 8.496, 14.283], [1.612, 7.27, 23.516], [4.64, 1.853, 18.554], [10.362, 6.118, 23.944], [10.366, 9.931, 22.417], [10.365, 0.866, 23.945], [1.613, 5.798, 22.128], [5.129, 8.496, 19.816], [10.186, 9.338, 15.281], [5.262, 9.724, 18.256], [10.446, 5.53, 18.608], [3.365, 3.312, 23.895], [1.614, 2.016, 23.522], [1.289, 5.174, 15.461], [6.694, 3.262, 18.068], [8.463, 2.862, 16.422], [1.547, 4.407, 18.372], [3.138, 0.386, 12.531], [10.649, 1.213, 16.739], [3.446, 7.676, 15.296], [3.63, 6.523, 17.121], [8.916, 2.076, 14.355], [1.784, 1.347, 19.002], [3.213, 0.145, 17.755], [2.623, 1.983, 10.014], [6.715, 1.925, 20.245], [0.532, 5.131, 13.833], [4.607, 3.29, 16.577], [1.469, 1.887, 14.34], [3.177, 1.852, 13.526], [0.668, 6.47, 16.767], [10.459, 3.234, 13.206], [8.698, -0.145, 14.101]]}, "run_times": ["melt and quench of 2 cells with the learned potential PET-MAD, 64 runs (164 atoms): 2,820 to 4,438 s each on 4 vCPUs (AMD EPYC, Intel Xeon).", "r²SCAN relaxation in VASP, 128 runs (164 atoms): 998 to 4,667 s each on 16 vCPUs (AMD EPYC, Intel Xeon).", "HSE06 single point in VASP, 4 runs (164 atoms): 1,735 to 1,908 s each on 16 vCPUs (AMD EPYC, Intel Xeon)."]}